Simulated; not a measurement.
{"formula": "K2TaCl6", "space_group": "Fm-3m", "property": "lattice thermal conductivity", "of": {"temperature_K": 300}, "method": {"name": "harmonic phonons by finite displacements in r²SCAN+rVV10", "program": "The DFT code for the forces and phonopy 4.13 for the interpolation, with our own scripts for the force constants and sums"}, "notes": ["Its magnetic state has less symmetry than its space group, as has any distortion that comes with it, which can split modes, and where it makes two kinds of one named point, the softer is listed.", "The values leave out spin–orbit coupling.", "The remaining notes are on the crystal's structure and ground state.", "A real form can lie above another if it is made at high pressure or temperature. DFT can also misrank two forms, as r²SCAN puts rutile above anatase, and hcp Co above bcc.", "Without a U, the gap in r²SCAN+rVV10 of a compound with moments on an open d shell can be several times too narrow.", "The magnetic orders were compared without spin–orbit coupling, which is strong on Ta, and can change which is lowest.", "r²SCAN+rVV10 can choose the wrong magnetic order, or give one to a crystal that really has none."], "caution": "Some of these results are doubtful; see the notes after them.", "structure": {"cell": {"a": 9.799}, "sites": [["K", "8c", 0.25, 0.25, 0.25], ["Ta", "4a", 0, 0, 0], ["Cl", "24e", 0.2454, 0, 0]], "relaxed_in": "r²SCAN+rVV10", "starting_structure": "a measured one from the Crystallography Open Database"}, "values": {"conductivity_W_per_m_K": null}, "ground_state": {"method": "r²SCAN+rVV10", "program": "dft", "energy_above_hull_meV_per_atom": 7, "magnetic_order": "ferromagnetic"}, "notes_on_the_results": {"notes": ["No conductivity was calculated, since the Boltzmann equation needs every phonon to be real.", "Harmonic force constants are symmetric, but those from this crystal's frozen waves depart from that by up to 1.3 eV/Å², where under 0.01 is usual. So the waves' forces are unsound, perhaps because the electrons didn't keep one state as the atoms moved, and they don't show whether the crystal would distort. None of the spectrum's numbers counts as a value.", "With so small a gap the electrons are smeared by 0.15 eV, as a metal's are, which can put some of them across it.", "There are imaginary modes at 2 of the 4 wavevectors that were calculated. The lowest calculated mode is 512i cm⁻¹ at X. It has 100% of its kinetic energy on Cl, and moves the atoms mostly across the wavevector. Cl moves furthest.", "In a magnet with a gap, an imaginary mode of over half the spectrum's highest frequency may mean that the electrons' calculated state is itself unstable, or nearly so, to another order of charges or orbitals. Its size may then be far off, and it needn't show that the real crystal distorts.", "The remaining notes are on the crystal's structure and ground state.", "Its volume ends 6% smaller than in the measured structure from which it began, which is beyond the usual error.", "Another structure of this formula, one built by analogy with a form of K₂NbCl₆, in space group P4/mnc, lies 6 meV per atom below the crystal.", "A distortion to a lower symmetry strains the crystal by up to 1.4% and shifts atoms by up to 0.01 Å, which is averaged out in the structure that is given."], "on_the_method": {"known_error": "This calculation's forces are unsound, so the errors that the method had in our tests don't apply to it."}}, "run_times": {"this_property": ["r²SCAN+rVV10 single point, 31 runs (spin-polarised): from 13 s (9 atoms, 400 k-points) to 5.0 min (18 atoms, 200 k-points) on 16 vCPUs (AMD EPYC), summing to 68 min.", "phonopy, phonon spectrum and thermal properties from given force constants (9 atoms): 2 s on 4 vCPUs (AMD EPYC).", "phonopy, phonon density of states from given force constants (9 atoms): 1 s on 4 vCPUs (AMD EPYC).", "Together these used 18 vCPU-hours."]}}